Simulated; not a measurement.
{"formula": "SbSeI", "space_group": "Pnma", "property": "a first look at the phonon spectrum and its stability", "method": {"name": "harmonic phonons in a learned potential, starting from the crystal as relaxed in r²SCAN+rVV10", "program": "the learned potential PET-OMAD", "settings": {"potential": "PET-OMAD"}, "run_in": "PET-OMAD", "by_quantity": ["standard entropy: PET-OMAD, harmonic, on a structure that the potential relaxed and DFT didn't, at 298 K", "heat capacity: PET-OMAD, harmonic, at constant volume, on a structure that the potential relaxed and DFT didn't, at 298 K", "highest phonon at Γ without LO–TO splitting: PET-OMAD, harmonic, on a structure that the potential relaxed and DFT didn't"], "in_general": "The potential, and not DFT, relaxes the crystal. Force constants come from moving each atom in a supercell. A potential has no electric fields or spins, so the LO–TO splitting is missing. In PET-MAD, 14 of 217 non-magnetic crystals known at room temperature have imaginary modes, and nine in ten of the stable ones' entropies lie within 8% of measured ones (CRC Handbook; Robie and Hemingway, 1995). The potential gives the forces, and no DFT is run. Our own scripts relax the crystal, and find the force constants and frequencies at the calculated wavevectors. phonopy interpolates, and the scripts sum over its modes.", "caveats": ["The potential has no electric fields, so a polar insulator's LO–TO splitting is missing, and the top of its spectrum may be too low. PET-OMAD learned no dispersion forces, so the low modes that move whole layers, chains or molecules are unsure."]}, "notes": ["Harmonic phonons in the learned potential PET-OMAD, which learned PBEsol, from moving each atom in a supercell at least 16 Å across. The potential itself relaxed the crystal, to 30.85 Å³ per atom, and every value here is for that structure, which DFT didn't relax. The potential has no electric fields, so a polar insulator's LO–TO splitting is missing, and the top of its spectrum may be too low. PET-OMAD learned no dispersion forces, so the low modes that move whole layers, chains or molecules are unsure.", "Dispersion: every mode's frequency in cm⁻¹ along three lines from Γ, in the reciprocal axes of the conventional cell, up to the wave that doubles the primitive cell. A point with * is interpolated."], "caution": "Some of these results are doubtful; see the notes after them.", "structure": {"cell": {"a": 8.835, "b": 4.141, "c": 10.497}, "sites": [["Sb", "4c", 0.1154, 0.25, 0.1293], ["Se", "4c", 0.3357, 0.25, 0.4537], ["I", "4c", 0.015, 0.25, 0.6741]], "relaxed_in": "r²SCAN+rVV10", "starting_structure": "a measured one from the Crystallography Open Database"}, "values": {"has_no_imaginary_phonon_by_a_learned_potential": true, "lowest_optical_phonon_at_Γ_(negative_if_imaginary)_by_a_learned_potential_in_cm⁻¹": 25, "highest_phonon_at_Γ_without_the_LO_shift_by_a_learned_potential_in_cm⁻¹": 200, "lowest_phonon_among_the_waves_that_double_the_cell_(negative_if_imaginary)_by_a_learned_potential_in_cm⁻¹": 6, "most_imaginary_phonon_(negative_or_0_if_there_is_none)_by_a_learned_potential_in_cm⁻¹": 0, "top_of_the_phonon_spectrum_by_a_learned_potential_in_cm⁻¹": 203, "mean_phonon_frequency_by_a_learned_potential_in_cm⁻¹": 99, "ratio_of_the_lowest_phonon_gap's_upper_edge_to_its_lower_(1_if_there_is_no_gap)_by_a_learned_potential": 1.15, "zero-point_energy_by_a_learned_potential_in_meV_per_atom": 18.3, "vibrational_entropy_at_298_K_by_a_learned_potential_in_J/(K·mol_of_atoms)": 48.3, "harmonic_heat_capacity_at_298_K_by_a_learned_potential_in_J/(K·mol_of_atoms)": 24.3}, "notes_on_the_results": {"notes": ["Stability: no mode is imaginary at the wavevectors that were calculated. Between them the interpolation dips to 8i cm⁻¹ in a few modes, which is probably its own error. But the mode of 6 cm⁻¹ at q = (1/2, 0, 1/2) is within the calculation's noise of zero, and so might be imaginary. Here q is in the reciprocal axes of the conventional cell.", "At Γ the optical modes are at 25, 31, 32, 39, 43, 48, 51, 52, 52, 54, 57, 63, 65, 70, 74, 87, 95, 97, 99, 107, 115, 132, 132, 136, 138, 167, 173, 176, 182, 195, 199, 199 and 200 cm⁻¹. The whole spectrum's top is 203 cm⁻¹.", "On the zone's boundary, where a wave doubles the cell, the lowest mode at each point is 6 cm⁻¹ at q = (1/2, 0, 1/2), 15 cm⁻¹ at q = (0, 0, 1/2), 17 cm⁻¹ at q = (1/2, 0, 0), 35 cm⁻¹ at q = (0, 1/2, 0), 36 cm⁻¹ at q = (0, 1/2, 1/2), 41 cm⁻¹ at q = (1/2, 1/2, 1/2) and 41 cm⁻¹ at q = (1/2, 1/2, 0). The softest has 38% of its kinetic energy on I, 38% on Sb and 24% on Se.", "Branches, with each element's share of their kinetic energy: 24 from 0 to 115 cm⁻¹ (49% I, 35% Sb, 16% Se); 8 from 132 to 188 cm⁻¹ (71% Se, 28% Sb); 4 from 195 to 203 cm⁻¹ (65% Se, 35% Sb). The widest gap between them spans 17 cm⁻¹. The lowest gap runs from 115 to 132 cm⁻¹, and the frequency of its upper edge is 1.15 times that of its lower edge.", "The mean frequency is 99 cm⁻¹. By element it is 98 for Sb, 134 for Se and 63 for I. At 298 K the root-mean-square displacement along one axis, averaged over all directions, is 0.212 Å for Sb, 0.205 Å for Se and 0.227 Å for I. No displacement here counts as a value, and each may be far off, since they rest on the longest waves, which the interpolation makes too soft.", "The zero-point energy is 18.3 meV per atom, and the vibrational free energy, with it, is −70 meV per atom at 298 K, −251 at 600 K and −551 at 1000 K. At 298 K the entropy is 48.3 and the heat capacity at constant volume 24.3 J/(K·mol of atoms), which is 98% of 3R. These leave out anharmonicity, thermal expansion and any part of the electrons or spins.", "Along (ζ, 0, 0), ζ = 0: 0 (×3), 25, 31, 32, 39, 43, 48, 51, 52, 52, 54, 57, 63, 65, 70, 74, 87, 95, 97, 99, 107, 115, 132, 132, 136, 138, 167, 173, 176, 182, 195, 199, 199, 200; ζ = 1/4*: 7i, 9, 14, 23, 28, 32, 39, 42, 49, 52, 53, 54, 57, 58, 63, 65, 71, 74, 86, 92, 101, 101, 108, 113, 132, 132, 136, 137, 168, 174, 177, 178, 196, 199, 201, 202; ζ = 1/2: 17 (×2), 18 (×2), 31 (×2), 38 (×2), 53 (×2), 53 (×2), 60 (×2), 62 (×2), 72 (×2), 88 (×2), 104 (×2), 110 (×2), 132 (×2), 137 (×2), 172 (×2), 176 (×2), 198 (×2), 203 (×2).", "Along (0, ζ, 0), ζ = 0: as above; ζ = 1/4: 25, 30, 34, 36, 39, 42, 43, 48, 50, 52, 54, 54, 73, 74, 78, 80, 83, 86, 95, 96, 96, 98, 101, 104, 143, 145, 145, 148, 155, 157, 158, 176, 195, 197, 197, 199; ζ = 1/2: 35 (×2), 46 (×2), 48 (×2), 49 (×2), 53 (×2), 61 (×2), 70 (×2), 75 (×2), 80 (×2), 86 (×2), 105 (×2), 105 (×2), 136 (×2), 137 (×2), 148 (×2), 162 (×2), 195 (×2), 198 (×2).", "Along (0, 0, ζ), ζ = 0: as above; ζ = 1/4*: 3, 11, 15, 23, 27, 31, 36, 47, 49, 52, 53 (×2), 54, 59, 64, 64, 70, 73, 86, 92, 102, 103, 107, 114, 132, 132, 137, 137, 168, 173, 178, 186, 196, 198, 200, 201; ζ = 1/2: 15 (×2), 19 (×2), 25 (×2), 43 (×2), 52 (×2), 53 (×2), 59 (×2), 62 (×2), 71 (×2), 88 (×2), 106 (×2), 111 (×2), 132 (×2), 137 (×2), 170 (×2), 187 (×2), 197 (×2), 200 (×2)."], "on_the_method": {"caveats": ["The mode of 6 cm⁻¹ at q = (1/2, 0, 1/2) is within the calculation's noise of zero, and so might be imaginary.", "Stability: no mode is imaginary at the wavevectors that were calculated. Between them the interpolation dips to 8i cm⁻¹ in a few modes, which is probably its own error. But the mode of 6 cm⁻¹ at q = (1/2, 0, 1/2) is within the calculation's noise of zero, and so might be imaginary."]}}, "run_times": {"this_calculation": ["The learned potential PET-OMAD, relaxation, and finite-displacement phonons in a supercell (192 atoms, 72 displacements): 40 s on 4 vCPUs (Intel Xeon).", "phonopy, phonon spectrum and thermal properties from given force constants (12 atoms): 2 s on 4 vCPUs (AMD EPYC).", "phonopy, phonon dispersion from given force constants (12 atoms): 1 s on 4 vCPUs (AMD EPYC).", "Together these used 2.9 vCPU-minutes."]}}